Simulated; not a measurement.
{"series": "Rh(CH3C(O)CHC(CH2)O)(CO)2*, on the clean faces of conductors", "what_changes": "the face", "about": "These values are gathered from the members' own records, and the series may have further members that aren't given here. A pair of members is compared in the methods that have both. The methods disagree on it if two put it in opposite orders, each by more than any stated margin, and it's otherwise too close to tell if one is within that margin. Signs are counted likewise. A percentage is null where the mean size is within the margin. Agreement between methods doesn't show that they're right.", "quantities": [{"quantity": "the energy of Rh(solid) + 7 CH4(g) + 4 H2O(g) → Rh(CH3C(O)CHC(CH2)O)(CO)2* + 15 H2(g), in eV", "methods_and_checks": ["Plane-wave PAW DFT. rev-vdW-DF2 made the structures and vibrations, from starts that learned potentials proposed, and r²SCAN+rVV10, optB88-vdW and RPBE are single points on those structures. optB88-vdW is close kin to rev-vdW-DF2, so their agreement shows little, and RPBE has no dispersion, so it binds large fragments too weakly. A star marks what is adsorbed. Each fragment is alone in its cell on a clean face, where a film that grows is crowded and rough. Energies are electronic, with no zero-point energy unless they say so. Against 9 binding energies of H, O and small molecules on Ru, Rh and Ir, derived from measurements, the mean absolute error was 0.33 eV (29% of the mean size) in rev-vdW-DF2, 0.49 (43%) in r²SCAN+rVV10, 0.33 (29%) in optB88-vdW and 0.29 (25%) in RPBE. In rev-vdW-DF2, all of them were too strong. RPBE's error is mostly that of NH₃ and two alkanes, which it binds too weakly or not at all. In rev-vdW-DF2, 7 differences between them of over 0.2 eV (0.61 on average) were 25% off, and 100% had the right sign. So rev-vdW-DF2 missed our pass mark (0.2 eV and 25%, with differences under 50% off and 85% right in sign). Trends between faces are barely tested. No measured case had a halogen, a precursor or a large ligand, or was on Mo or a compound. In all 26 whole reactions that were checked against tabulated enthalpies (of metal halides, carbonyls and RuO₄), all four methods put the way from the gaseous precursor to the film too far uphill, by a mean 1.6 to 1.9 eV a molecule (47% to 57% of the mean size). Their spread doesn't show this error, and how it's shared among the steps is unknown."], "members": [{"member": "MnP-type RhSi(011)", "rev-vdW-DF2": 6.98, "r²SCAN+rVV10": 7.87, "optB88-vdW": 6.56, "RPBE": 9.53}, {"member": "Rh(100)", "rev-vdW-DF2": 6.02, "r²SCAN+rVV10": 6.48, "optB88-vdW": 5.76, "RPBE": 9.49}, {"member": "Rh(111)", "rev-vdW-DF2": 6.54, "r²SCAN+rVV10": 7.11, "optB88-vdW": 6.17, "RPBE": 9.79}, {"member": "Rh(211)", "rev-vdW-DF2": 5.89, "r²SCAN+rVV10": 6.48, "optB88-vdW": 5.62, "RPBE": 9.18}], "agreement": {"margin": 0.05, "all methods but RPBE": {"on_each_member's_sign": {"agree": 4, "disagree": 0}, "on_each_pair's_order": {"agree": 5, "disagree": 0, "too_close_to_tell": 1}}, "all methods": {"on_each_member's_sign": {"agree": 4, "disagree": 0}, "on_each_pair's_order": {"agree": 3, "disagree": 1, "too_close_to_tell": 2}}, "r²SCAN+rVV10 against rev-vdW-DF2": {"on_each_member's_sign": {"agree": 4, "disagree": 0}, "on_each_pair's_order": {"agree": 5, "disagree": 0, "too_close_to_tell": 1}, "mean_difference": 0.628, "mean_absolute_difference_as_percent_of_the_mean_size": 9.9, "mean_absolute_difference_in_changes_between_members_as_percent_of_their_mean_size": 34.6}, "optB88-vdW against rev-vdW-DF2": {"on_each_member's_sign": {"agree": 4, "disagree": 0}, "on_each_pair's_order": {"agree": 6, "disagree": 0}, "mean_difference": -0.33, "mean_absolute_difference_as_percent_of_the_mean_size": 5.2, "mean_absolute_difference_in_changes_between_members_as_percent_of_their_mean_size": 15.3}, "RPBE against rev-vdW-DF2": {"on_each_member's_sign": {"agree": 4, "disagree": 0}, "on_each_pair's_order": {"agree": 4, "disagree": 1, "too_close_to_tell": 1}, "mean_difference": 3.14, "mean_absolute_difference_as_percent_of_the_mean_size": 49.4, "mean_absolute_difference_in_changes_between_members_as_percent_of_their_mean_size": 73.9}}}]}